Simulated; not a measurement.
{"formula": "OsC4O4Cl2", "space_group": "C2/c", "property": "Bader charges", "method": {"name": "r²SCAN+rVV10, with Bader's analysis of the density", "program": "our DFT code", "known_error": "In our tests on over 100 crystals, our DFT code's and VASP's mean charges of an element differed by 0.01 e in the median, and by about 0.3 e at most, in perchlorates, where our DFT code's match a calculation with all the electrons."}, "notes": ["A Bader charge is not an oxidation state: in a salt it's usually smaller, and in an alloy it also counts how the atoms share the space.", "Our own script averages the atoms' charges, and gives any maximum of the density on a bond between two like atoms of a non-metal or metalloid to those atoms.", "The values leave out spin–orbit coupling.", "The remaining notes are on the crystal's structure and ground state.", "In a crystal of molecules, the gap in r²SCAN+rVV10 was typically 35 to 45% narrower than by G₀W₀ in our tests."], "structure": {"cell": {"a": 6.549, "b": 10.159, "c": 11.418, "beta": 96.11}, "sites": [["Os", "4e", 0, 0.0703, 0.25], ["C", "8f", 0.0919, 0.2024, 0.1499], ["C", "8f", 0.2257, 0.4339, 0.6587], ["O", "8f", 0.0646, 0.4335, 0.6124], ["O", "8f", 0.1426, 0.2844, 0.0918], ["Cl", "8f", 0.1297, 0.8972, 0.1302]], "relaxed_in": "r²SCAN+rVV10", "starting_structure": "a measured one from the Crystallography Open Database"}, "values": {"mean_charges_e": {"Os": 1.34, "C": 1.1, "O": -1.14, "Cl": -0.58}, "mean_basin_volumes_Å3": {"Os": 13.8, "C": 9.3, "O": 18.3, "Cl": 32.0}}, "ground_state": {"method": "r²SCAN+rVV10", "program": "our DFT code", "energy_above_hull_meV_per_atom": 98, "magnetic_order": "none"}, "run_times": {"this_property": ["Our DFT code, r²SCAN+rVV10 single point with Bader charges (22 atoms, 108 k-points): 15 s on 16 vCPUs (AMD EPYC)."]}}